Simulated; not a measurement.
{"formula": "Tl2CeBr2Cl4", "space_group": "C2/m", "property": "spin–orbit splittings at the band edges", "method": {"name": "r²SCAN with spin–orbit coupling", "program": "dft", "known_error": "In our tests on 11 semiconductors with no atom heavier than tellurium, r²SCAN's split-off energies were typically 5% under the measured ones (in Carrier and Wei, arXiv:cond-mat/0403409), while its gaps are usually too narrow, and its spin splittings have had only one test against measurement (Sakano et al., arXiv:1205.3005)."}, "notes": ["The bands, and so the gap, were made self-consistent with spin–orbit coupling, with no atom moved.", "The crystal has an inversion, which with time reversal keeps every level twofold, so no band's spins are split.", "Coordinates of k are in the reciprocal axes of the conventional cell.", "The remaining notes are on the crystal's structure and ground state.", "Without spin–orbit coupling, the gap in r²SCAN+rVV10 of a halide of Tl or Pb is typically about 10% too narrow."], "caution": "The crystal's structure or ground state is in some doubt; see the notes after the results.", "values": {"r²SCAN_gap_without_the_coupling_eV": 1.44, "r²SCAN_gap_with_the_coupling_eV": 1.34, "valence_top_at": "zone-boundary point k = (0.5, 0.5, −0.5)", "conduction_bottom_at": "zone-boundary point k = (1, 0, 0)", "valence_spin_splitting_meV": 0, "valence_spin_splitting_coefficient_α_eV_Å": 0, "conduction_spin_splitting_meV": 0, "conduction_spin_splitting_coefficient_α_eV_Å": 0}, "structure": {"cell": {"a": 13.05, "b": 7.14, "c": 7.408, "beta": 126.08}, "sites": [["Tl", "4i", 0.2393, 0, 0.7687], ["Ce", "2a", 0, 0, 0], ["Br", "4i", 0.2582, 0, 0.3397], ["Cl", "8j", 0.0411, 0.2532, 0.7941]], "relaxed_in": "r²SCAN+rVV10", "starting_structure": "a calculated one from the Alexandria database"}, "ground_state": {"method": "r²SCAN+rVV10", "program": "dft", "energy_above_hull_meV_per_atom": 44, "magnetic_order": "none"}, "notes_on_the_results": {"notes": ["Without the coupling, the conduction edge at the zone-boundary point k = (0.5, 0.5, −0.5) has three levels within 210 meV. With it, the second pair of levels there lies 203 meV higher than the first, and the third 263 meV higher. The closest fit to one threefold level has a split-off energy of 132 meV. That doesn't count as a value, since they may be unrelated f levels of Ce.", "Without the coupling, the valence edge isn't a threefold level that lies clear of the other bands, so it gets no split-off energy.", "The remaining notes are on the crystal's structure and ground state.", "The crystal's relaxation moved far from the starting structure."]}, "run_times": {"this_property": ["r²SCAN single point, 2 runs (9 atoms): 11 s (36 k-points) and 23 s (144 k-points) on 4 vCPUs (Intel Xeon).", "r²SCAN single point with band energies (9 atoms, 36 k-points, bands at 90 k-points): 6 s on 16 vCPUs (AMD EPYC).", "r²SCAN single point with band energies (9 atoms, 36 k-points, bands at 50 k-points): 25 s on 4 vCPUs (Intel Xeon).", "r²SCAN+SOC single point with band energies (9 atoms, 36 k-points, with a search for the band edges over many further k-points): 6 s on 16 vCPUs (AMD EPYC).", "Together these used 7.1 vCPU-minutes."]}}